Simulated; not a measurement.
{"formula": "Y2Pt4AuGe3", "space_group": "P-4m2", "property": "electric field gradients and quadrupole couplings", "method": {"name": "r²SCAN", "program": "dft", "known_error": "These runs use's own PAW data, which differ from the ground state's."}, "notes": ["The gradients are for atoms at rest. Vzz is the tensor's principal value of largest size. A coupling is the size of eQVzz/h, for the isotope's tabulated quadrupole moment Q (Stone, IAEA, INDC(NDS)-0833, 2021). A site's number counts its element's sites in the structure's order.", "Spin–orbit coupling is left out, which can move the gradients at and beside Pt and Au. In our tests it moved some heavy elements' by next to nothing, and Bi's in Bi₂Se₃ by over half."], "caution": "Some of these results are doubtful; see the notes after them.", "structure": {"cell": {"a": 4.029, "c": 11.47}, "sites": [["Y", "2g", 0, 0.5, 0.2518], ["Pt", "1a", 0, 0, 0], ["Pt", "1b", 0.5, 0.5, 0], ["Pt", "2g", 0, 0.5, 0.6625], ["Au", "1c", 0.5, 0.5, 0.5], ["Ge", "1d", 0, 0, 0.5], ["Ge", "2g", 0, 0.5, 0.8687]], "relaxed_in": "r²SCAN", "starting_structure": "a calculated one from the Alexandria database"}, "values": {"sites": {"Y": {"Vzz_1e21_V_per_m2": 6.6, "asymmetry": 0.26}, "Pt1": {"Vzz_1e21_V_per_m2": -3.49, "asymmetry": 0.0}, "Pt2": {"Vzz_1e21_V_per_m2": -3.94, "asymmetry": 0.0}, "Pt3": {"Vzz_1e21_V_per_m2": -13.0, "asymmetry": 0.82}, "Au": {"Vzz_1e21_V_per_m2": -15.7, "asymmetry": 0.0, "Vzz_axis": "along c", "isotope": "197Au", "quadrupole_coupling_size_MHz": 207, "highest_NQR_line_MHz": 104}, "Ge1": {"Vzz_1e21_V_per_m2": -4.63, "asymmetry": 0.0, "isotope": "73Ge", "quadrupole_coupling_size_MHz": 22.0, "highest_NQR_line_MHz": 3.66}, "Ge2": {"Vzz_1e21_V_per_m2": -6.78, "asymmetry": 0.07, "isotope": "73Ge", "quadrupole_coupling_size_MHz": 32.1, "highest_NQR_line_MHz": 5.35}}}, "ground_state": {"method": "r²SCAN", "program": "dft", "energy_above_hull_meV_per_atom": 68, "magnetic_order": "none"}, "notes_on_the_results": {"notes": ["By Löwdin's projections in the DFT code, Au's d orbitals hold 9.62 electrons, and dxy + dx²−y² − (dxz + dyz)/2 − dz² is −0.02, with z along the axis of Vzz. These counts move charge from anions to cations, so they compare only between sites with like neighbours, and to about 0.03 electron. A positive imbalance makes Vzz more positive, but uneven p orbitals, which aren't counted, often outweigh it.", "The gradient at Pt1, Pt2 and Pt3 is what is left of large parts that cancel.", "The gradient at Au is less sure than the known error says. Those of linear gold(I) were 11 to 38% too small, and those of square-planar gold(III) up to 1.9 mm/s off, most of all where the measured one is near zero.", "At Y, Pt1, Pt2, Pt3, Ge1 and Ge2, a coarser mesh of k-points may change the gradient by up to a quarter, or by 0.04 × 10²¹ V/m² where it is small.", "We haven't compared a gradient at Pt1, Pt2 and Pt3 with measurement, so the known error doesn't cover it.", "Where the asymmetry is near 1, Vzz's sign and axis say little."]}, "run_times": {"this_property": ["r²SCAN single point with electric field gradients (10 atoms, 2,000 k-points): 94 s on 4 vCPUs (Intel Xeon).", "r²SCAN single point with electric field gradients on a coarser k-mesh as a check (10 atoms, 968 k-points): 65 s on 4 vCPUs (Intel Xeon).", "r²SCAN single point (10 atoms, 432 k-points): 68 s on 4 vCPUs (Intel Xeon).", "Together these used 15 vCPU-minutes."]}}